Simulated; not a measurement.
{"formula": "K3Ti2Cl9", "space_group": "Cmc2_1", "property": "refractive index and optical absorption", "method": {"name": "r²SCAN+U+rVV10 by independent particles, moved to HSE06's gap, without excitons, local fields, phonons or spin–orbit coupling", "program": "dft", "known_error": "We have no test on magnets, and in our tests on 54 other crystals with direct gaps over 1.2 eV, it missed the refractive index measured below the gap by 3% on average."}, "notes": ["In a magnet one shift for all transitions is crude, and those within an ion's own shell, which colour many such crystals, are missing.", "HSE06 can hold up moments and open a false gap in a compound that is really a metal, as many with one d electron or a mixed valence are.", "The onsets share the error of HSE06's gap. In our tests on 44 magnetic insulators of 3d metals, HSE06 missed the measured gap, mostly an edge of absorption, by 0.7 eV on average, and was usually too wide.", "Coordinates of k are in the reciprocal axes of the conventional cell.", "The remaining notes are on the crystal's structure and ground state.", "In our tests on five chlorides and bromides, the gap in r²SCAN with a U was up to 1.5 eV too narrow.", "r²SCAN+U+rVV10 can choose the wrong magnetic order, or give one to a crystal that really has none.", "A U can give moments to a compound with one d electron that really has none, as it does the metal SrVO₃, and VO₂, whose ions really pair.", "With a U, an order of the d orbitals can distort a crystal far more than it really does."], "caution": "The crystal's structure or ground state is in some doubt; see the notes after the results.", "values": {"refractive_index_at_long_wavelengths": 1.77, "electronic_permittivity": 3.14, "refractive_index_at_589_nm": 1.82, "refractive_index_at_589_nm_by_polarisation": {"along a": 1.82, "along b": 1.8, "along c": 1.84}, "birefringence_at_long_wavelengths": 0.028, "birefringence_at_589_nm": 0.046, "abbe_number": null, "onset_of_direct_absorption_at_1_per_μm_eV": 2.7, "onset_above_band_gap_eV": 0.23, "onset_of_direct_absorption_at_10_per_μm_eV": 4.69, "direct_absorption_at_589_nm_per_μm": 0, "efficiency_of_an_ideal_solar_cell_0.5_μm_thick_by_direct_absorption_percent": 6.3}, "structure": {"cell": {"a": 6.86, "b": 12.024, "c": 17.6}, "sites": [["K", "4a", 0, 0.007, 0], ["K", "4a", 0, 0.3071, 0.3158], ["K", "4a", 0, 0.3547, 0.6818], ["Ti", "4a", 0, 0.3295, 0.0931], ["Ti", "4a", 0, 0.3549, 0.9075], ["Cl", "4a", 0, 0.1558, 0.1575], ["Cl", "4a", 0, 0.1977, 0.8279], ["Cl", "4a", 0, 0.498, 0.5116], ["Cl", "8b", 0.2399, 0.2592, 0.9945], ["Cl", "8b", 0.2454, 0.0999, 0.6645], ["Cl", "8b", 0.2482, 0.4459, 0.841]], "relaxed_in": "r²SCAN+U+rVV10 (U = 1.4 eV on Ti)", "starting_structure": "a guess, made by putting other elements into another crystal's structure, and relaxing or resizing it with learned potentials"}, "ground_state": {"method": "r²SCAN+U+rVV10", "program": "dft", "energy_above_hull_meV_per_atom": 10, "magnetic_order": "antiferromagnetic", "kind_of_order_is_decided_in_this_method": false}, "notes_on_the_results": {"notes": ["Every transition is moved up by 0.95 eV, which makes the least direct gap 2.51 eV, as in HSE06. The band gap in HSE06 is 2.46 eV, and without phonons nothing is absorbed between the two.", "The transition across r²SCAN+U+rVV10's least direct gap, at the zone-boundary point k = (0, 1, 0), is forbidden or nearly so: its Kane energy 2|p|²/m is under 0.01 eV. No transition at that point up to 3.0 eV higher has a mean Kane energy of 1 eV.", "Some polarisation reaches 1 per μm at 2.65 eV, and at 2.80 eV all of them do, a spread of 0.16 eV. By axis, it is first reached at 2.80 eV along a, 2.73 eV along b and 2.65 eV along c.", "Up to 10 eV, the mean ε₂, smoothed by 0.1 eV, has peaks of 0.35 at 2.9 eV, 3.0 at 7.0 eV and 1.8 at 9.1 eV.", "The mean index rises by 0.0595 from 656 to 486 nm, for an Abbe number of 13.8, which doesn't count, since the crystal absorbs at or near those wavelengths.", "Sunlight (AM1.5G) offers 6.7 mA/cm² above the band gap of 2.46 eV, of which a film 500 nm thick on a mirror, with no reflection at its front, absorbs 3.2. With only the radiative loss of a perfect absorber with that gap, a film's efficiency would be 6.3%.", "The remaining notes are on the crystal's structure and ground state.", "The crystal's relaxation began in space group P6_3/mmc with 28 atoms in the primitive cell, and didn't keep that symmetry.", "The magnetic order is undecided, since the lowest states are too close to rank with confidence."]}, "run_times": {"this_property": ["HSE06 single point with band energies (28 atoms, 12 k-points, bands at 4 k-points, spin-polarised): 93 s on 32 vCPUs (Intel Xeon).", "r²SCAN+U+rVV10 single point with independent-particle optics (28 atoms, 72 k-points, 36-point k-mesh for the optics, 265 bands, k·p interpolation between the k-points, spin-polarised): 4.2 min on 16 vCPUs (Intel Xeon).", "r²SCAN+U+rVV10 single point with independent-particle optics (28 atoms, 72 k-points, 1 k-point for the optics, 69 empty bands, spin-polarised): 5.4 min on 16 vCPUs (Intel Xeon).", "Together these used 3.4 vCPU-hours."]}}